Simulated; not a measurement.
{"material": "amorphous SiO₂/largely crystalline HfO₂ with an oxide layer of 50% Dy and 50% In, at 3.6×10¹⁴ cations/cm²", "family": "thinner and thicker dipole layers between amorphous silica and largely crystalline hafnia", "design": {"dopant": "Dy", "codopant": "In", "share": 50, "cations": 4}, "added_cations_1e14_per_cm2": {"Dy": 1.81, "In": 1.81}, "method": "Learned potentials made this structure. NEP89 quenched the two films, and PET-MAD relaxed them, and then, with every mass set to 25 u, melted the middle of the stack at 5000 K, held it at 3200 K for 4.5 ps, cooled it to 1400 K in 9 ps and then to 100 K, and relaxed it. r²SCAN in our DFT code at 500 eV (PAW, Γ point, dipole correction) then relaxed it for up to 12 steps, towards 0.12 eV/Å. Atoms tagged 0 stayed where the potentials put them, and those tagged 2 moved as one body. The undoped stacks' and crystalline oxides' values were calculated beforehand in our DFT code, with the same PAW files. A threshold shift is the vacuum step of a blank, which is the same stack with a layer of HfO₂, less this stack's. The learned potential is poor for open 4f shells, so it melted Y in place of Dy, and only the DFT relaxation tells the two apart. There Dy is trivalent, with its 4f electrons held in the core, so their levels are left out of the gap. The blank's layer has as many cations as this one. What HSE06 adds to the blank is taken from a blank with eight. No cell was tested for whether bonds still join the silica to the hafnia.", "check_against_measurements": "At this dose the method failed its check. With La, Al and Y, mean shifts from the blank were 0.165 V off, where predicting no shift gives 0.166, though the three came out in the measured order. From the stack with no layer, which wasn't the check's zero, they were 0.05 V off. The measured values were interpolated or scaled from other doses, and the other elements and quantities are unchecked at this one. Measured with Dy alone, in other stacks: about −0.25 V from a 1 nm cap, of which an unknown share reached the interface (Van Elshocht et al., Journal of Vacuum Science and Technology B 27, 209, 2009). No measured shift was compared for In.", "limits": "There is no silicon channel, gate metal or fixed charge, and the layer was put at the interface by hand. The potentials have no explicit long-range electrostatics. PET-MAD's energies favour large dipoles more than r²SCAN's do, so it probably exaggerates differences between layers. The slab's free faces can set its gap. The melt's height is fixed by an assumed volume for each oxide, which the added thickness mostly repeats.", "note": "This is one small glass. Its step scatters from glass to glass by 0.6 to 1.2 V, depending on the layer, so only the mean of many is a prediction. A state's shares are as our DFT code divides it among the atoms, and another division would give other shares.", "caution": "Some of these results are doubtful; see the notes after them.", "zero_of_the_shifts": "The blank only adds HfO₂ to HfO₂, which should shift nothing, yet its vacuum step lies 0.21 ± 0.05 V from that of the stack with no layer, for an unknown cause. So the zero of these shifts is unsure by about that much, and those from the blank were mostly more negative than the measured ones. This layer's mean shift is negative from the blank and positive from the stack with no layer, so the calculation doesn't show which way it moves a threshold.", "threshold_shift_of_all_cells_V": {"mean": -0.118, "standard_error": 0.064, "cells": 128, "mean_from_the_stack_with_no_layer": 0.095}, "r2SCAN": {"vacuum_step_hafnia_less_silica_eV": -1.92, "slab_gap_eV": 3.69, "highest_filled_state_shares": {"O": 0.96, "Si": 0.02, "Hf": 0.0, "In": 0.0, "Dy": 0.01}, "lowest_empty_state_shares": {"O": 0.51, "Si": 0.03, "Hf": 0.09, "In": 0.34, "Dy": 0.02}, "threshold_shift_V": 1.261, "largest_force_left_eV_per_angstrom": 0.118, "dopants": {"Dy": {"effective_coordination_number": 5.07, "oxygen_bond_angstrom": 2.247, "share_of_its_oxygens_on_Si": 0.36, "share_of_its_oxygens_on_Hf": 0.64}, "In": {"effective_coordination_number": 4.72, "oxygen_bond_angstrom": 2.13, "share_of_its_oxygens_on_Si": 0.6, "share_of_its_oxygens_on_Hf": 0.5}}, "Si_O_Si_bridges": 42, "oxygens_on_one_Si": 12, "O_O_bonds": 0}, "structure_from_the_learned_potentials": {"cell_angstrom": [10.5, 10.5, 28.0], "elements": "O O Si O O Si O O O O Si Si O Si O O Si Si Si O Si O O O Si Si O O O O Si Si O O O O Si O O O O O Si O Si Si O Si O O O O Si O O O O O O O O Si O Si Si Si O O Si O O O O O Hf O O O O O O Hf Hf Hf Hf O Hf Hf O O O O O O O Hf O Hf O O O O O O Hf O Hf Hf O O Hf O Hf O O O O O Hf Hf Hf O O Hf O O O Hf O O O Hf Hf O O Hf O O O O Hf Hf O O O O In Dy O In O Dy O O", "tags": "1001110011011110011100101001010001101000000101000011000101100111111101012112212121111221111122222121122112221122212211111111222211122122121122221111111111", "positions_angstrom": [[10.126, 5.167, 11.051], [4.109, 6.675, 7.462], [1.584, 4.051, 7.985], [2.25, 10.308, 9.735], [3.695, 4.288, 13.71], [1.137, 4.498, 11.072], [2.352, 7.379, 5.708], [8.678, 5.124, 7.602], [4.845, 9.922, 10.004], [8.686, 3.492, 9.687], [1.629, 8.667, 6.429], [3.614, 5.795, 14.263], [2.241, 6.144, 15.077], [1.699, 8.777, 9.687], [5.604, 2.891, 15.117], [1.655, 8.47, 8.055], [7.398, 9.168, 8.518], [3.321, 6.708, 11.488], [10.494, 8.984, 12.187], [4.744, 2.093, 12.764], [3.836, 0.393, 6.287], [2.869, 3.189, 7.517], [3.616, 7.028, 13.117], [0.127, 3.354, 7.821], [4.31, 2.856, 14.096], [7.943, 5.652, 6.238], [7.91, 9.407, 5.418], [0.332, 8.678, 10.566], [6.96, 10.434, 7.598], [2.213, 5.57, 11.645], [5.672, 6.67, 7.881], [6.789, 10.482, 5.977], [5.194, 10.15, 5.737], [3.854, 1.826, 10.267], [6.097, 9.468, 12.237], [5.534, 3.272, 6.643], [3.084, 0.637, 15.683], [0.074, 8.82, 5.941], [6.182, 8.06, 8.577], [6.534, 6.389, 6.55], [7.602, 4.289, 5.366], [2.514, 9.981, 6.035], [3.943, 3.288, 6.287], [2.805, 7.845, 10.469], [9.007, 8.393, 6.144], [6.213, 10.197, 10.814], [3.984, 0.674, 7.892], [2.973, 6.073, 6.456], [8.116, 2.613, 7.268], [3.692, 1.853, 5.533], [3.121, 1.985, 14.819], [1.709, 4.277, 9.568], [9.042, 3.619, 8.116], [3.614, 4.779, 5.633], [7.008, 1.477, 5.332], [4.819, 6.29, 11.027], [8.846, 6.849, 5.591], [1.094, 3.182, 11.96], [8.536, 3.395, 12.351], [8.65, 8.45, 7.742], [5.913, 5.393, 8.85], [3.701, 0.436, 9.455], [0.934, 8.04, 13.108], [8.687, 4.38, 11.086], [5.095, 2.283, 11.193], [5.928, 5.26, 10.462], [8.963, 8.593, 12.662], [5.447, 3.792, 10.879], [7.038, 2.917, 6.102], [7.55, 9.674, 10.029], [1.665, 5.462, 7.207], [6.363, 1.31, 10.939], [0.446, 6.031, 22.661], [3.982, 4.15, 17.072], [2.525, 4.194, 18.448], [8.087, 7.773, 20.652], [5.366, 0.777, 20.847], [8.858, 6.055, 19.02], [8.131, 2.521, 22.607], [4.032, 9.526, 18.943], [0.441, 2.532, 22.666], [5.439, 9.235, 16.97], [2.676, 7.809, 18.497], [8.07, 4.211, 18.566], [5.043, 5.954, 17.095], [0.439, 9.534, 22.668], [6.839, 4.272, 22.234], [8.085, 7.888, 18.517], [9.283, 9.554, 19.026], [4.024, 2.443, 18.977], [6.825, 9.708, 18.348], [1.418, 8.169, 16.595], [8.087, 4.27, 20.649], [8.131, 9.518, 22.613], [5.366, 4.277, 20.844], [1.589, 7.783, 22.238], [0.116, 0.779, 20.85], [2.747, 0.749, 18.596], [2.837, 7.788, 20.651], [7.025, 1.488, 16.727], [9.559, 0.72, 17.094], [8.087, 0.769, 20.654], [5.366, 7.78, 20.846], [9.313, 2.564, 18.899], [10.457, 2.666, 16.99], [0.114, 7.782, 20.851], [4.251, 2.528, 21.133], [6.837, 7.773, 22.237], [6.508, 9.2, 15.358], [4.236, 0.784, 16.923], [1.587, 0.782, 22.241], [8.136, 6.017, 22.607], [9.502, 2.526, 21.136], [6.45, 7.356, 17.527], [5.69, 2.525, 22.661], [2.882, 9.534, 22.612], [1.519, 6.082, 18.415], [1.485, 2.361, 18.571], [5.437, 2.676, 17.402], [0.106, 9.536, 17.379], [7.461, 9.437, 13.598], [9.392, 7.92, 17.0], [3.999, 7.801, 16.965], [7.993, 0.876, 18.471], [2.838, 4.28, 20.648], [2.887, 6.032, 22.602], [2.884, 2.535, 22.61], [9.504, 6.026, 21.135], [1.711, 0.559, 16.581], [7.44, 5.459, 11.017], [4.016, 6.052, 18.951], [9.5, 9.529, 21.139], [6.836, 0.772, 22.238], [6.746, 2.507, 18.942], [5.694, 6.026, 22.658], [4.254, 6.029, 21.13], [4.937, 6.047, 15.138], [0.116, 4.277, 20.85], [1.486, 9.557, 18.817], [6.489, 4.518, 17.378], [1.592, 4.28, 22.236], [4.25, 9.529, 21.137], [5.689, 9.525, 22.665], [2.837, 0.786, 20.655], [8.059, 0.761, 13.61], [9.304, 4.34, 16.997], [7.646, 2.274, 14.876], [0.42, 6.043, 16.551], [9.73, 2.537, 15.074], [2.251, 8.231, 14.564], [3.506, 9.782, 14.97], [10.135, 1.989, 12.908], [1.364, 4.068, 16.755], [0.257, 0.033, 12.484]]}, "structure_after_r2SCAN": {"cell_angstrom": [10.5, 10.5, 28.0], "elements": "O O Si O O Si O O O O Si Si O Si O O Si Si Si O Si O O O Si Si O O O O Si Si O O O O Si O O O O O Si O Si Si O Si O O O O Si O O O O O O O O Si O Si Si Si O O Si O O O O O Hf O O O O O O Hf Hf Hf Hf O Hf Hf O O O O O O O Hf O Hf O O O O O O Hf O Hf Hf O O Hf O Hf O O O O O Hf Hf Hf O O Hf O O O Hf O O O Hf Hf O O Hf O O O O Hf Hf O O O O In Dy O In O Dy O O", "tags": "1001110011011110011100101001010001101000000101000011000101100111111101012112212121111221111122222121122112221122212211111111222211122122121122221111111111", "positions_angstrom": [[10.253, 5.208, 11.078], [4.109, 6.675, 7.462], [1.584, 4.051, 7.985], [2.3, 10.356, 9.74], [4.14, 4.735, 13.506], [1.294, 4.611, 11.064], [2.352, 7.379, 5.708], [8.678, 5.124, 7.602], [4.91, 9.979, 10.042], [8.77, 3.515, 9.717], [1.629, 8.667, 6.429], [4.09, 6.226, 14.12], [2.833, 6.582, 15.074], [1.796, 8.81, 9.666], [5.998, 3.336, 14.871], [1.655, 8.47, 8.055], [7.398, 9.168, 8.518], [3.493, 6.832, 11.374], [10.733, 8.953, 12.312], [4.893, 2.281, 12.721], [3.836, 0.393, 6.287], [2.869, 3.189, 7.517], [3.829, 7.375, 12.918], [0.127, 3.354, 7.821], [4.642, 3.276, 13.95], [7.943, 5.652, 6.238], [7.91, 9.407, 5.418], [0.535, 8.656, 10.687], [6.96, 10.434, 7.598], [2.344, 5.739, 11.586], [5.672, 6.67, 7.881], [6.789, 10.482, 5.977], [5.194, 10.15, 5.737], [3.929, 1.873, 10.258], [6.26, 9.652, 12.281], [5.534, 3.272, 6.643], [3.459, 1.076, 15.436], [0.074, 8.82, 5.941], [6.182, 8.06, 8.577], [6.534, 6.389, 6.55], [7.602, 4.289, 5.366], [2.514, 9.981, 6.035], [3.943, 3.288, 6.287], [2.999, 7.906, 10.298], [9.007, 8.393, 6.144], [6.3, 10.273, 10.809], [3.984, 0.674, 7.892], [2.973, 6.073, 6.456], [8.116, 2.613, 7.268], [3.692, 1.853, 5.533], [3.449, 2.551, 14.795], [1.766, 4.335, 9.549], [9.042, 3.619, 8.116], [3.614, 4.779, 5.633], [7.008, 1.477, 5.332], [4.99, 6.36, 11.013], [8.846, 6.849, 5.591], [1.362, 3.298, 11.954], [8.703, 3.487, 12.411], [8.65, 8.45, 7.742], [5.913, 5.393, 8.85], [3.761, 0.472, 9.463], [1.025, 7.954, 13.334], [8.815, 4.436, 11.092], [5.196, 2.35, 11.138], [6.055, 5.305, 10.442], [9.158, 8.715, 12.668], [5.578, 3.845, 10.834], [7.038, 2.917, 6.102], [7.602, 9.687, 10.017], [1.665, 5.462, 7.207], [6.463, 1.387, 10.857], [0.91, 6.533, 22.403], [4.43, 4.662, 16.806], [2.964, 4.689, 18.173], [8.55, 8.275, 20.394], [5.83, 1.279, 20.59], [9.351, 6.545, 18.758], [8.595, 3.023, 22.349], [4.506, 10.018, 18.721], [0.905, 3.034, 22.408], [5.848, 9.728, 16.956], [3.081, 8.263, 18.248], [8.539, 4.721, 18.289], [5.481, 6.466, 16.837], [0.903, 10.036, 22.41], [7.303, 4.774, 21.976], [8.56, 8.38, 18.277], [9.772, 10.033, 18.787], [4.497, 2.914, 18.693], [7.327, 10.22, 18.196], [1.866, 8.624, 16.415], [8.551, 4.772, 20.391], [8.595, 10.02, 22.355], [5.83, 4.779, 20.586], [2.052, 8.285, 21.98], [0.58, 1.281, 20.592], [3.181, 1.246, 18.343], [3.3, 8.29, 20.394], [7.533, 2.058, 16.442], [10.024, 1.204, 16.879], [8.55, 1.271, 20.396], [5.83, 8.282, 20.588], [9.783, 3.088, 18.638], [10.888, 3.151, 16.698], [0.578, 8.284, 20.594], [4.715, 3.03, 20.875], [7.301, 8.275, 21.979], [6.853, 9.628, 15.312], [4.654, 1.151, 16.639], [2.05, 1.284, 21.984], [8.6, 6.519, 22.349], [9.966, 3.028, 20.878], [6.843, 7.836, 17.466], [6.154, 3.027, 22.403], [3.346, 10.036, 22.354], [1.936, 6.551, 18.159], [1.946, 2.848, 18.307], [5.913, 3.195, 17.127], [0.557, 10.02, 17.149], [7.72, 9.706, 13.548], [9.816, 8.425, 16.73], [4.42, 8.308, 16.718], [8.458, 1.399, 18.203], [3.301, 4.782, 20.39], [3.351, 6.534, 22.344], [3.348, 3.037, 22.352], [9.968, 6.528, 20.877], [2.12, 0.983, 16.379], [7.566, 5.5, 10.998], [4.442, 6.546, 18.692], [9.964, 10.031, 20.881], [7.299, 1.274, 21.981], [7.211, 3.016, 18.68], [6.157, 6.528, 22.4], [4.718, 6.531, 20.872], [5.484, 6.541, 14.853], [0.58, 4.779, 20.592], [1.949, 10.039, 18.598], [6.924, 5.038, 17.146], [2.055, 4.782, 21.978], [4.713, 10.031, 20.879], [6.153, 10.027, 22.407], [3.301, 1.288, 20.397], [8.423, 0.984, 13.489], [9.727, 4.82, 16.68], [8.042, 2.761, 14.461], [0.843, 6.528, 16.243], [10.186, 2.87, 14.81], [2.613, 8.649, 14.364], [3.708, 10.336, 14.492], [10.496, 1.969, 12.817], [1.788, 4.552, 16.502], [0.699, -0.039, 12.675]]}, "notes_on_the_results": {"known_limit": "Where our DFT code holds a lanthanide's 4f shell in the core, it uses pslibrary's PAW files with an added f projector. That projector was set by agreement with VASP, so a repeat in VASP isn't wholly independent. "}, "run_times": ["melt and quench of 2 cells with the learned potential PET-MAD, 64 runs (154 atoms): 1,740 to 5,097 s each on 4 vCPUs (AMD EPYC, Intel Xeon).", "r²SCAN relaxation in our DFT code, 128 runs (154 atoms): 79 to 1,364 s each on 16 vCPUs (AMD EPYC, Intel Xeon).", "HSE06 single point in our DFT code, 4 runs (154 atoms): 399 to 471 s each on 16 vCPUs (AMD EPYC)."]}